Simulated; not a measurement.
{"formula": "MnSnO3", "space_group": "R-3", "property": "surface energy and band edges", "of": {"face": "(1 0 -1 4)", "termination": "O, with 2 O at 0.76 Å beneath it as cut"}, "method": {"name": "r²SCAN+U (U = 1.7 eV on Mn) on a slab, with HSE06 for the band edges that are marked so", "program": "dft", "known_error": "Magnets with a gap are untested, and on ten faces of other crystals ionisation energies were on average 0.8 eV too low in r²SCAN and 0.4 eV off in HSE06, and up to 1.7 and 1.1 too low. No slab in those tests had a U."}, "notes": ["The slab was started in the crystal's magnetic order, and no other was tried at the face.", "The moments are sizes, for each element's outermost atoms, however deep those lie. Each is within a sphere whose radius is about 0.4 of its atom's shortest bond, so a change in that bond at the face changes the value by that alone.", "The cut parts a slightly buckled plane of atoms, and a face that ends in the whole plane can have very different values.", "The cut breaks 14.2 Mn–O (2.13 to 2.34 Å) and 4.7 Sn–O (2.12 Å) bonds per nm², for the two new faces together.", "With a U, the d or f electrons at a face may have several states, and no other was sought.", "The slab is bare and stoichiometric. A learned potential (PET-OMat) chose its cut and starting positions, from which r²SCAN+U relaxed it, with its middle held. A reconstruction may have been missed.", "The values leave out spin–orbit coupling.", "The remaining notes are on the crystal's structure and ground state.", "In our tests on oxides of divalent Mn or Ni, the gap in r²SCAN with a U was mostly too narrow, by up to 1.8 eV.", "r²SCAN+U can choose the wrong magnetic order, or give one to a crystal that really has none."], "values": {"surface_energy_J_per_m2": 1.1, "ionisation_energy_eV": 6.28, "electron_affinity_eV": 4.73, "ionisation_energy_hse06_eV": 6.89, "electron_affinity_hse06_eV": 4.44, "gap_at_face_eV": 1.55, "tensile_surface_stress_averaged_over_directions_N_per_m": 2.2, "outer_atoms_move_out_from_slab_middle_A": {"O": -0.04}, "moment_within_spheres_of_topmost_atoms_μB": {"Mn": 4.14}, "their_moment_within_spheres_in_the_crystal_μB": {"Mn": 4.21}}, "structure": {"cell": {"a": 5.371, "c": 14.531}, "sites": [["Mn", "6c", 0, 0, 0.1376], ["Sn", "6c", 0, 0, 0.3486], ["O", "18f", 0.0172, 0.3089, 0.254]], "relaxed_in": "r²SCAN+U (U = 1.7 eV on Mn)", "starting_structure": "a measured one from the Crystallography Open Database", "slab": {"atoms": 60, "thickness_A": 17.2, "surface_cell": {"a": 5.37, "b": 7.87, "gamma": 90.0}}}, "ground_state": {"method": "r²SCAN+U", "program": "dft", "energy_above_hull_meV_per_atom": 1, "magnetic_order": "antiferromagnetic"}, "run_times": {"this_property": ["The learned potential PET-OMat, first guess at the structure, which DFT may not use (10 atoms): 7 s on 4 vCPUs (AMD EPYC).", "The learned potential PET-OMat, screening and relaxations of candidate slabs, 3 runs (at most 96 atoms): from 48 s (1 face) to 2.6 min (14 faces) on 16 vCPUs, summing to 4.5 min.", "r²SCAN+U relaxation in a fixed cell, 6 runs (9 k-points, spin-polarised, cell with vacuum): from 21 s (30 atoms, 5 steps) to 1.7 min (60 atoms, 6 steps) on 16 vCPUs (AMD EPYC), summing to 4.5 min.", "r²SCAN+U single point, 8 runs (spin-polarised, cell with vacuum): from 15 s (30 atoms, 16 k-points) to 76 s (50 atoms, 16 k-points) on 16 vCPUs (AMD EPYC), summing to 4.9 min.", "r²SCAN+U single point, 4 runs (spin-polarised): from 25 s (10 atoms, 80 k-points) to 32 s (10 atoms, 112 k-points) on 4 vCPUs (AMD EPYC), summing to 1.9 min.", "r²SCAN+U single point with band energies, 3 runs (spin-polarised, cell with vacuum): from 61 s (50 atoms, 16 k-points, bands at 14 k-points) to 3.2 min (60 atoms, 12 k-points, bands at 29 k-points) on 16 vCPUs (AMD EPYC), summing to 6.7 min.", "r²SCAN+U single point with band energies (10 atoms, 4×4×4 k-mesh, bands at 1 k-point, spin-polarised): 14 s on 4 vCPUs (AMD EPYC).", "HSE06 single point with band energies (10 atoms, 4×4×4 k-mesh, bands at 1 k-point, spin-polarised): 28 s on 16 vCPUs (AMD EPYC).", "HSE06 single point, 3 runs (spin-polarised, cell with vacuum): from 10 min (30 atoms, 9 k-points) to 28 min (40 atoms, 6 k-points) on 16 vCPUs (AMD EPYC), summing to 55 min.", "Together these used 21 vCPU-hours.", "These runs were for 3 cuts of its faces together."]}}